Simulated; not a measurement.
{"series": "dissociative adsorption, as the crystal changes (reaction: GaCl₃(g) → GaCl₂* + Cl*; face: (001)-2×1; cover of the other sites: Cl; site: the two atoms of one dimer)", "what_changes": "the crystal", "about": "These values are gathered from the members' own records, and the series may have further members that aren't given here. A pair of members is compared in the methods that have both. The methods disagree on it if two put it in opposite orders, each by more than any stated margin, and it's otherwise too close to tell if one is within that margin. Signs are counted likewise. A percentage is null where the mean size is within the margin. Agreement between methods doesn't show that they're right.", "quantities": [{"quantity": "the barrier from the lowest earlier minimum on the surface to the saddle, in eV", "methods_and_checks": ["Plane-wave PAW DFT on slabs in the DFT code, with no zero-point terms. A learned potential proposed the structures, r²SCAN+rVV10 converged them, and any other method is a single point on those. This sort of step missed our check against measurements. Against 3 measured activation energies of hydrides' and HCl's sticking on Si(001) and Ge(001), with zero-point terms added and the lowest of our mechanisms for each, r²SCAN+rVV10 was off by 0.33 eV on average (98% of their mean size), and too low in each. On the same structures the error was 0.26 eV (77%) in HSE06-D3(BJ), 0.21 eV (62%) in rev-vdW-DF2, 0.19 eV (57%) in RPBE. An apparent activation energy of sticking is only a rough measure of the saddle's energy from the gas. RPBE has no dispersion term, so can put a state that dispersion binds, as it does a large adsorbed molecule, far too high. The methods' agreement is therefore also counted without it. A value “on a cluster” is a hybrid's on the slab, corrected to the named method on a cluster that is cut from it, and so isn't independent of that hybrid's."], "members": [{"member": "Ge, at the two atoms of one dimer (bare Ge and bare Ge)", "note": "Its own record lists a doubt. Its path starts with one bond already parted, for which no saddle was located.", "r²SCAN+rVV10": 0.04, "HSE06-D3(BJ)": 0.03, "rev-vdW-DF2": 0.02, "RPBE": -0.01, "ωB97M-V on a cluster": 0.01}, {"member": "Si, at the two atoms of one dimer (bare Si and bare Si)", "note": "Its own record lists a doubt. Its saddle is very loose, or another motion's.", "r²SCAN+rVV10": 0.51, "HSE06-D3(BJ)": 0.47, "rev-vdW-DF2": 0.43, "RPBE": 0.23, "ωB97M-V on a cluster": 0.48}], "agreement": {"margin": 0.03, "all methods but RPBE and ωB97M-V on a cluster": {"on_each_member's_sign": {"agree": 1, "disagree": 0, "too_close_to_tell": 1}, "on_each_pair's_order": {"agree": 1, "disagree": 0}}, "all methods": {"on_each_member's_sign": {"agree": 1, "disagree": 0, "too_close_to_tell": 1}, "on_each_pair's_order": {"agree": 1, "disagree": 0}}, "HSE06-D3(BJ) against r²SCAN+rVV10": {"on_each_member's_sign": {"agree": 1, "disagree": 0, "too_close_to_tell": 1}, "on_each_pair's_order": {"agree": 1, "disagree": 0}, "mean_difference": -0.025, "mean_absolute_difference_as_percent_of_the_mean_size": 9.1, "mean_absolute_difference_in_changes_between_members_as_percent_of_their_mean_size": 6.4}, "rev-vdW-DF2 against r²SCAN+rVV10": {"on_each_member's_sign": {"agree": 1, "disagree": 0, "too_close_to_tell": 1}, "on_each_pair's_order": {"agree": 1, "disagree": 0}, "mean_difference": -0.05, "mean_absolute_difference_as_percent_of_the_mean_size": 18.2, "mean_absolute_difference_in_changes_between_members_as_percent_of_their_mean_size": 12.8}, "RPBE against r²SCAN+rVV10": {"on_each_member's_sign": {"agree": 1, "disagree": 0, "too_close_to_tell": 1}, "on_each_pair's_order": {"agree": 1, "disagree": 0}, "mean_difference": -0.165, "mean_absolute_difference_as_percent_of_the_mean_size": 60.0, "mean_absolute_difference_in_changes_between_members_as_percent_of_their_mean_size": 48.9}, "ωB97M-V on a cluster against r²SCAN+rVV10": {"on_each_member's_sign": {"agree": 1, "disagree": 0, "too_close_to_tell": 1}, "on_each_pair's_order": {"agree": 1, "disagree": 0}, "mean_difference": -0.03, "mean_absolute_difference_as_percent_of_the_mean_size": 10.9, "mean_absolute_difference_in_changes_between_members_as_percent_of_their_mean_size": 0.0}}}, {"quantity": "the largest rise on the whole way from the reactants to the products, any desorption included, in eV", "methods_and_checks": ["Plane-wave PAW DFT on slabs in the DFT code, with no zero-point terms. A learned potential proposed the structures, r²SCAN+rVV10 converged them, and any other method is a single point on those. This sort of step missed our check against measurements. Against 3 measured activation energies of hydrides' and HCl's sticking on Si(001) and Ge(001), with zero-point terms added and the lowest of our mechanisms for each, r²SCAN+rVV10 was off by 0.33 eV on average (98% of their mean size), and too low in each. On the same structures the error was 0.26 eV (77%) in HSE06-D3(BJ), 0.21 eV (62%) in rev-vdW-DF2, 0.19 eV (57%) in RPBE. An apparent activation energy of sticking is only a rough measure of the saddle's energy from the gas. RPBE has no dispersion term, so can put a state that dispersion binds, as it does a large adsorbed molecule, far too high. The methods' agreement is therefore also counted without it. A value “on a cluster” is a hybrid's on the slab, corrected to the named method on a cluster that is cut from it, and so isn't independent of that hybrid's."], "members": [{"member": "Ge, at the two atoms of one dimer (bare Ge and bare Ge)", "note": "Its own record lists a doubt. Its path starts with one bond already parted, for which no saddle was located.", "r²SCAN+rVV10": 0.04, "HSE06-D3(BJ)": 0.03, "rev-vdW-DF2": 0.02, "RPBE": -0.01, "ωB97M-V on a cluster": 0.01}, {"member": "Si, at the two atoms of one dimer (bare Si and bare Si)", "note": "Its own record lists a doubt. Its saddle is very loose, or another motion's.", "r²SCAN+rVV10": 0.51, "HSE06-D3(BJ)": 0.47, "rev-vdW-DF2": 0.43, "RPBE": 0.23, "ωB97M-V on a cluster": 0.48}], "agreement": {"margin": 0.03, "all methods but RPBE and ωB97M-V on a cluster": {"on_each_member's_sign": {"agree": 1, "disagree": 0, "too_close_to_tell": 1}, "on_each_pair's_order": {"agree": 1, "disagree": 0}}, "all methods": {"on_each_member's_sign": {"agree": 1, "disagree": 0, "too_close_to_tell": 1}, "on_each_pair's_order": {"agree": 1, "disagree": 0}}, "HSE06-D3(BJ) against r²SCAN+rVV10": {"on_each_member's_sign": {"agree": 1, "disagree": 0, "too_close_to_tell": 1}, "on_each_pair's_order": {"agree": 1, "disagree": 0}, "mean_difference": -0.025, "mean_absolute_difference_as_percent_of_the_mean_size": 9.1, "mean_absolute_difference_in_changes_between_members_as_percent_of_their_mean_size": 6.4}, "rev-vdW-DF2 against r²SCAN+rVV10": {"on_each_member's_sign": {"agree": 1, "disagree": 0, "too_close_to_tell": 1}, "on_each_pair's_order": {"agree": 1, "disagree": 0}, "mean_difference": -0.05, "mean_absolute_difference_as_percent_of_the_mean_size": 18.2, "mean_absolute_difference_in_changes_between_members_as_percent_of_their_mean_size": 12.8}, "RPBE against r²SCAN+rVV10": {"on_each_member's_sign": {"agree": 1, "disagree": 0, "too_close_to_tell": 1}, "on_each_pair's_order": {"agree": 1, "disagree": 0}, "mean_difference": -0.165, "mean_absolute_difference_as_percent_of_the_mean_size": 60.0, "mean_absolute_difference_in_changes_between_members_as_percent_of_their_mean_size": 48.9}, "ωB97M-V on a cluster against r²SCAN+rVV10": {"on_each_member's_sign": {"agree": 1, "disagree": 0, "too_close_to_tell": 1}, "on_each_pair's_order": {"agree": 1, "disagree": 0}, "mean_difference": -0.03, "mean_absolute_difference_as_percent_of_the_mean_size": 10.9, "mean_absolute_difference_in_changes_between_members_as_percent_of_their_mean_size": 0.0}}}, {"quantity": "the saddle's energy from the gas, in eV", "methods_and_checks": ["Plane-wave PAW DFT on slabs in the DFT code, with no zero-point terms. A learned potential proposed the structures, r²SCAN+rVV10 converged them, and any other method is a single point on those. This sort of step missed our check against measurements. Against 3 measured activation energies of hydrides' and HCl's sticking on Si(001) and Ge(001), with zero-point terms added and the lowest of our mechanisms for each, r²SCAN+rVV10 was off by 0.33 eV on average (98% of their mean size), and too low in each. On the same structures the error was 0.26 eV (77%) in HSE06-D3(BJ), 0.21 eV (62%) in rev-vdW-DF2, 0.19 eV (57%) in RPBE. An apparent activation energy of sticking is only a rough measure of the saddle's energy from the gas. RPBE has no dispersion term, so can put a state that dispersion binds, as it does a large adsorbed molecule, far too high. The methods' agreement is therefore also counted without it. A value “on a cluster” is a hybrid's on the slab, corrected to the named method on a cluster that is cut from it, and so isn't independent of that hybrid's."], "members": [{"member": "Ge, at the two atoms of one dimer (bare Ge and bare Ge)", "note": "Its own record lists a doubt. Its path starts with one bond already parted, for which no saddle was located.", "r²SCAN+rVV10": -1.65, "HSE06-D3(BJ)": -1.77, "rev-vdW-DF2": -1.28, "RPBE": -0.4, "ωB97M-V on a cluster": -1.71}, {"member": "Si, at the two atoms of one dimer (bare Si and bare Si)", "note": "Its own record lists a doubt. Its saddle is very loose, or another motion's.", "r²SCAN+rVV10": -0.59, "HSE06-D3(BJ)": -0.75, "rev-vdW-DF2": -0.58, "RPBE": 0.15, "ωB97M-V on a cluster": -0.73}], "agreement": {"margin": 0.03, "all methods but RPBE and ωB97M-V on a cluster": {"on_each_member's_sign": {"agree": 2, "disagree": 0}, "on_each_pair's_order": {"agree": 1, "disagree": 0}}, "all methods": {"on_each_member's_sign": {"agree": 1, "disagree": 1}, "on_each_pair's_order": {"agree": 1, "disagree": 0}}, "HSE06-D3(BJ) against r²SCAN+rVV10": {"on_each_member's_sign": {"agree": 2, "disagree": 0}, "on_each_pair's_order": {"agree": 1, "disagree": 0}, "mean_difference": -0.14, "mean_absolute_difference_as_percent_of_the_mean_size": 12.5, "mean_absolute_difference_in_changes_between_members_as_percent_of_their_mean_size": 3.8}, "rev-vdW-DF2 against r²SCAN+rVV10": {"on_each_member's_sign": {"agree": 2, "disagree": 0}, "on_each_pair's_order": {"agree": 1, "disagree": 0}, "mean_difference": 0.19, "mean_absolute_difference_as_percent_of_the_mean_size": 17.0, "mean_absolute_difference_in_changes_between_members_as_percent_of_their_mean_size": 34.0}, "RPBE against r²SCAN+rVV10": {"on_each_member's_sign": {"agree": 1, "disagree": 1}, "on_each_pair's_order": {"agree": 1, "disagree": 0}, "mean_difference": 0.995, "mean_absolute_difference_as_percent_of_the_mean_size": 88.8, "mean_absolute_difference_in_changes_between_members_as_percent_of_their_mean_size": 48.1}, "ωB97M-V on a cluster against r²SCAN+rVV10": {"on_each_member's_sign": {"agree": 2, "disagree": 0}, "on_each_pair's_order": {"agree": 1, "disagree": 0}, "mean_difference": -0.1, "mean_absolute_difference_as_percent_of_the_mean_size": 8.9, "mean_absolute_difference_in_changes_between_members_as_percent_of_their_mean_size": 7.5}}}, {"quantity": "the reaction energy, in eV", "methods_and_checks": ["Plane-wave PAW DFT on slabs in the DFT code, with no zero-point terms. A learned potential proposed the structures, r²SCAN+rVV10 converged them, and any other method is a single point on those. This sort of step missed our check against measurements. Against 3 measured activation energies of hydrides' and HCl's sticking on Si(001) and Ge(001), with zero-point terms added and the lowest of our mechanisms for each, r²SCAN+rVV10 was off by 0.33 eV on average (98% of their mean size), and too low in each. On the same structures the error was 0.26 eV (77%) in HSE06-D3(BJ), 0.21 eV (62%) in rev-vdW-DF2, 0.19 eV (57%) in RPBE. An apparent activation energy of sticking is only a rough measure of the saddle's energy from the gas. RPBE has no dispersion term, so can put a state that dispersion binds, as it does a large adsorbed molecule, far too high. The methods' agreement is therefore also counted without it. A value “on a cluster” is a hybrid's on the slab, corrected to the named method on a cluster that is cut from it, and so isn't independent of that hybrid's."], "members": [{"member": "Ge, at the two atoms of one dimer (bare Ge and bare Ge)", "note": "Its own record lists a doubt.", "r²SCAN+rVV10": -1.74, "HSE06-D3(BJ)": -1.88, "rev-vdW-DF2": -1.37, "RPBE": -0.54, "ωB97M-V on a cluster": -1.81}, {"member": "Si, at the two atoms of one dimer (bare Si and bare Si)", "note": "Its own record lists a doubt.", "r²SCAN+rVV10": -2.62, "HSE06-D3(BJ)": -2.76, "rev-vdW-DF2": -2.41, "RPBE": -1.48}], "agreement": {"margin": 0.03, "all methods but RPBE and ωB97M-V on a cluster": {"on_each_member's_sign": {"agree": 2, "disagree": 0}, "on_each_pair's_order": {"agree": 1, "disagree": 0}}, "all methods": {"on_each_member's_sign": {"agree": 2, "disagree": 0}, "on_each_pair's_order": {"agree": 1, "disagree": 0}}, "HSE06-D3(BJ) against r²SCAN+rVV10": {"on_each_member's_sign": {"agree": 2, "disagree": 0}, "on_each_pair's_order": {"agree": 1, "disagree": 0}, "mean_difference": -0.14, "mean_absolute_difference_as_percent_of_the_mean_size": 6.4, "mean_absolute_difference_in_changes_between_members_as_percent_of_their_mean_size": 0.0}, "rev-vdW-DF2 against r²SCAN+rVV10": {"on_each_member's_sign": {"agree": 2, "disagree": 0}, "on_each_pair's_order": {"agree": 1, "disagree": 0}, "mean_difference": 0.29, "mean_absolute_difference_as_percent_of_the_mean_size": 13.3, "mean_absolute_difference_in_changes_between_members_as_percent_of_their_mean_size": 18.2}, "RPBE against r²SCAN+rVV10": {"on_each_member's_sign": {"agree": 2, "disagree": 0}, "on_each_pair's_order": {"agree": 1, "disagree": 0}, "mean_difference": 1.17, "mean_absolute_difference_as_percent_of_the_mean_size": 53.7, "mean_absolute_difference_in_changes_between_members_as_percent_of_their_mean_size": 6.8}}}]}